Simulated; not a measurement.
{"formula": "Bi4Ti3O12", "space_group": "I4/mmm", "property": "Seebeck coefficient against doping and temperature", "of": {"carriers": "holes"}, "method": {"name": "Boltzmann equation at a constant relaxation time, on r²SCAN's bands with spin–orbit coupling", "program": "The DFT code and BoltzTraP2 26.3.1", "known_error": "In our only tests with gaps over 1 eV in r²SCAN, on three oxides and TiCoSb, whose gaps reach 2.2 eV, it fell short of all 14 measured coefficients, typically by a third. Our checks add no k-points between the lines that a note describes, so a value can occasionally be off by several times what they show, above all where many bands cross near an edge, as in a supercell."}, "notes": ["Each mass is that of one parabolic band with as many holes and the same conductivity or Seebeck coefficient.", "While one sign of carrier conducts, the coefficient depends on how the relaxation time changes with energy, and not on its length. The second set of values has scattering in proportion to the density of states, which in doped crystals missed measurements by more, nearly always falling short, and sometimes had the wrong sign.", "The highest power factor is sought among the dopings of 10¹⁷ to 10²¹ per cm³ that give the coefficient the carriers' own sign, and leave the Fermi level within 0.5 eV of the gap.", "Doping only moves the Fermi level in the static crystal's bands, which is crude at 10²¹ per cm³. Phonon drag and polarons are left out, and whether the crystal can be so doped or so heated isn't calculated.", "The remaining notes are on the crystal's structure and ground state.", "The gap in r²SCAN is typically 20 to 30% too narrow, by our tests.", "With spin–orbit coupling a gap in r²SCAN is usually too narrow, so it needn't be nearer the real one than the gap without."], "caution": "Some of these results are doubtful; see the notes after them.", "structure": {"cell": {"a": 3.811, "c": 32.764}, "sites": [["Bi", "4e", 0, 0, 0.2886], ["Bi", "4e", 0, 0, 0.4332], ["Ti", "2a", 0, 0, 0], ["Ti", "4e", 0, 0, 0.128], ["O", "4c", 0, 0.5, 0], ["O", "4d", 0, 0.5, 0.25], ["O", "4e", 0, 0, 0.0598], ["O", "4e", 0, 0, 0.1822], ["O", "8g", 0, 0.5, 0.1156]], "relaxed_in": "r²SCAN", "starting_structure": "a calculated one from the Materials Project"}, "values": {"net_doping_per_cm3": [1e+18, 1e+19, 1e+20, 1e+21], "seebeck_coefficient_microvolt_per_K": {"300 K": [533, 334, 138, 13], "600 K": [594, 395, 198, 42], "900 K": [632, 434, 237, 78]}, "seebeck_coefficient_with_scattering_by_density_of_states_microvolt_per_K": {"300 K": [530, 332, 134, -17], "600 K": [590, 391, 194, -9], "900 K": [620, 422, 223, 13]}, "seebeck_coefficient_by_axis_microvolt_per_K": {"a": {"300 K": [533, 334, 138, 13], "600 K": [594, 395, 198, 42], "900 K": [632, 434, 237, 78]}, "c": {"300 K": [null, null, null, null], "600 K": [null, null, null, null], "900 K": [null, null, null, null]}}, "conductivity_over_relaxation_time_1e18_per_ohm_m_s": {"300 K": [0.019, 0.19, 1.8, 16], "600 K": [0.018, 0.18, 1.8, 15], "900 K": [0.018, 0.18, 1.7, 14]}, "conductivity_over_relaxation_time_by_axis_1e18_per_ohm_m_s": {"a": {"300 K": [0.028, 0.28, 2.8, 25], "600 K": [0.027, 0.27, 2.7, 23], "900 K": [0.026, 0.26, 2.6, 21]}, "c": {"300 K": [null, null, null, null], "600 K": [null, null, null, null], "900 K": [null, null, null, null]}}, "undoped_seebeck_coefficient_microvolt_per_K": {"900 K": -278}, "undoped_seebeck_coefficient_with_scattering_by_density_of_states_microvolt_per_K": {"900 K": -479}, "undoped_seebeck_coefficient_by_axis_microvolt_per_K": {"a": {"900 K": -261}, "c": {"900 K": -929}}, "undoped_conductivity_over_relaxation_time_1e18_per_ohm_m_s": {"900 K": 0.00031}, "undoped_conductivity_over_relaxation_time_by_axis_1e18_per_ohm_m_s": {"a": {"900 K": 0.00045}, "c": {"900 K": 2.3e-05}}, "undoped_carriers_of_each_sign_per_cm3": {"900 K": 6300000000000000.0}, "fermi_level_below_the_valence_band_top_eV": {"300 K": [-0.11, -0.05, 0.03, 0.36], "600 K": [-0.25, -0.13, 0.0, 0.33], "900 K": [-0.41, -0.23, -0.04, 0.3]}, "conductivity_mass_in_electron_masses": {"300 K": [1.5, 1.5, 1.5, 1.7], "600 K": [1.5, 1.6, 1.6, 1.8], "900 K": [1.6, 1.6, 1.6, 2.0]}, "seebeck_mass_in_electron_masses": {"300 K": [1.4, 1.3, 1.2, 0.42], "600 K": [1.1, 1.1, 1.0, 0.7], "900 K": [0.98, 0.98, 0.95, 0.9]}, "highest_power_factor_over_relaxation_time_1e10_W_per_m_K2_s": {"300 K": 3.6, "600 K": 7.3, "900 K": 11}, "doping_at_that_power_factor_per_cm3": {"300 K": 7e+19, "600 K": 1e+20, "900 K": 2e+20}, "seebeck_coefficient_at_that_power_factor_microvolt_per_K": {"300 K": 170, "600 K": 167, "900 K": 165}, "gap_of_these_bands_eV": 1.54}, "ground_state": {"method": "r²SCAN", "program": "dft", "energy_above_hull_meV_per_atom": 58, "magnetic_order": "none"}, "notes_on_the_results": {"notes": ["The bands have a gap of 1.54 eV, against a gap of 1.98 eV without spin–orbit coupling.", "The sums count the calculated bands' states within 1.2 eV of the band edges, with BoltzTraP2's limit on the Fermi function's argument (fd._FD_XMAX) set to 60. For the second set, our script finds the mean squared velocity at each energy in bins of 0.005 meV, on up to eight randomly shifted k-meshes.", "BoltzTraP2 interpolated the bands from 293 k-points that symmetry leaves distinct, and misses further points near the edges by about 1 meV. The crystal's lattice planes lie up to 16.4 Å apart, so each k-point near a band edge was put on a line of 16 across the zone, at right angles to those planes. As a check, the sums were repeated with lines of half as many, and with a Fourier series that is smoother from one line to the next, each time with other random shifts. That changes the given tables of Seebeck coefficients and conductivities by 2% or less, with a coefficient's size taken as at least 86 μV/K and at most 500. Any that it changes by over 5%, or doesn't give, is null, as is an axis's coefficient wherever its conductivity is. So is any mass or power factor that rests on one, or itself changes by over 10%, or whose best doping isn't settled.", "The undoped values hang on the gap, and the coefficient above all on the assumption that electrons and holes have the same relaxation time. At 900 K they hold only for a perfect crystal, since a real one's defects can outnumber so few carriers. At 300 and 600 K so few carriers cross the gap that they aren't given.", "The values without an axis are for grains of all orientations side by side. It can conduct under 5% as well along c as it does at best, so the coefficient there is of little use.", "The remaining notes are on the crystal's structure and ground state.", "The crystal lies 58 meV per atom above another structure of this formula, one from the Materials Project in space group Pc."]}, "run_times": {"this_property": ["r²SCAN+SOC single point with band energies, 4 runs (19 atoms, 49 k-points): from 10 s (bands at 7 k-points) to 86 s (bands at 225 k-points) on 16 vCPUs, summing to 2.4 min.", "BoltzTraP2, band interpolation and Boltzmann transport, 3 runs (19 atoms, 11 bands): from 15 s (164 irreducible k-points) to 28 s (293 irreducible k-points) on 4 vCPUs (AMD EPYC), summing to 68 s.", "Together these used 43 vCPU-minutes."]}}